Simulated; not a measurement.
{"formula": "Mo6AlSn", "space_group": "Pm-3", "property": "electric field gradients and quadrupole couplings", "method": {"name": "r²SCAN", "program": "dft", "known_error": "In our tests on 74 crystals, 83 quadrupole couplings of various elements lay typically 10% from the measured ones, and within 25% four times in five, though small ones can be far off."}, "notes": ["The gradients are for atoms at rest. Vzz is the tensor's principal value of largest size. A coupling is the size of eQVzz/h, for the isotope's tabulated quadrupole moment Q (Stone, IAEA, INDC(NDS)-0833, 2021).", "Spin–orbit coupling is left out, which can move the gradients at and beside Sn. In our tests it moved some heavy elements' by next to nothing, and Bi's in Bi₂Se₃ by over half.", "The remaining notes are on the crystal's structure and ground state.", "r²SCAN puts grey tin, the reference for Sn, about 0.1 eV per atom too far below white tin, the metal (against the real difference in Mehl et al., arXiv:2010.07168). So a metal's formation energy can be about 0.1 eV too high for each Sn atom, as our fit to measured intermetallics also finds, with a wide scatter. That changes its energy above the hull only where elemental Sn is a competing phase."], "structure": {"cell": {"a": 5.025}, "sites": [["Mo", "6f", 0.2437, 0, 0.5], ["Al", "1a", 0, 0, 0], ["Sn", "1b", 0.5, 0.5, 0.5]], "relaxed_in": "r²SCAN", "starting_structure": "a guess, made by putting other elements into another crystal's structure, and relaxing or resizing it with learned potentials"}, "values": {"sites": {"Mo": {"Vzz_1e21_V_per_m2": 5.42, "asymmetry": 0.67, "Vzz_axis": "along ⟨100⟩ (towards a neighbouring Mo)", "isotope": "95Mo", "quadrupole_coupling_size_MHz": 2.88, "highest_NQR_line_MHz": 0.805}, "Al": {"Vzz_1e21_V_per_m2": 0.0}, "Sn": {"Vzz_1e21_V_per_m2": 0.0}}}, "ground_state": {"method": "r²SCAN", "program": "dft", "energy_above_hull_meV_per_atom": 32, "magnetic_order": "none"}, "notes_on_the_results": {"notes": ["By Löwdin's projections, Mo's d orbitals hold 5.36 electrons, and dxy + dx²−y² − (dxz + dyz)/2 − dz² is +0.03, with z along the axis of Vzz. These counts move charge from anions to cations, so they compare only between sites with like neighbours, and to about 0.03 electron. A positive imbalance makes Vzz more positive, but uneven p orbitals, which aren't counted, often outweigh it."]}, "run_times": {"this_property": ["r²SCAN single point with electric field gradients (8 atoms, 3,456 k-points): 9 s on 16 vCPUs (AMD EPYC).", "r²SCAN single point with electric field gradients (8 atoms, 1,458 k-points): 12 s on 4 vCPUs (AMD EPYC).", "r²SCAN single point (8 atoms, 686 k-points): 9 s on 4 vCPUs (AMD EPYC).", "Together these used 3.8 vCPU-minutes."]}}